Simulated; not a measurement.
{"formula": "Ti6Sb2S", "space_group": "P-62m", "property": "Mössbauer parameters", "of": {"nucleus": "121Sb"}, "method": {"name": "r²SCAN", "program": "dft", "known_error": "In our tests its isomer shifts missed 16 measured ones by 0.5 mm/s on average, and its quadrupole couplings missed 83 measured ones of various elements, three of them Sb's, by 10% in the median."}, "notes": ["The parameters are for atoms at rest. Velocities are for the γ ray of 37.13 keV. The coupling is eQVzz, for the ground level's tabulated quadrupole moment Q of −543 mb (Stone, IAEA, INDC(NDS)-0833, 2021).", "The hyperfine field rests on the calculated magnetic order, leaves out its orbital and dipolar parts, and isn't given as a value. At Sb in Pd₂MnSb it was 15% too large (Phys. Rev. C 13, OSTI 7362589).", "The isomer shift is against InSb, from the density at the nucleus by a straight line that is fitted to the measured shifts of 16 sites. In our tests that line put InSb itself at +0.47 mm/s, and not at zero. How well it ranks similar crystals hasn't been tested.", "Spin–orbit coupling is left out, which can move the gradients at and beside Sb. In our tests it moved some heavy elements' by next to nothing, and Bi's in Bi₂Se₃ by over half.", "The gradients are those of the magnetic state, whose order, uneven filling of the orbitals or slight distortion can give a site a gradient or an asymmetry that the structure's symmetry forbids."], "caution": "The crystal's structure or ground state is in some doubt; see the notes after the results.", "structure": {"cell": {"a": 7.116, "c": 3.511}, "sites": [["Ti", "3f", 0.2383, 0, 0], ["Ti", "3g", 0.6322, 0, 0.5], ["Sb", "2c", "1/3", "2/3", 0], ["S", "1b", 0, 0, 0.5]], "relaxed_in": "r²SCAN", "starting_structure": "a calculated one from the Alexandria database"}, "values": {"sites": {"Sb": {"isomer_shift_mm_per_s": 2.14, "quadrupole_coupling_mm_per_s": -1.85, "Vzz_1e21_V_per_m2": 4.22, "asymmetry": 0, "Vzz_axis": "along c", "contact_hyperfine_field_T": null}}}, "ground_state": {"method": "r²SCAN", "program": "dft", "energy_above_hull_meV_per_atom": 27, "magnetic_order": "ferromagnetic", "kind_of_order_is_decided_in_this_method": false}, "notes_on_the_results": {"notes": ["At Sb the calculation gives a contact hyperfine field of −4.2 T, counted as positive along the crystal's net spin moment.", "By Löwdin's projections, Sb's valence shell holds 1.52 s and 3.88 p electrons, of which the p orbital along the axis of Vzz holds 1.25 electrons, and the two across it 1.31 each on average. These counts move charge from anions to cations, so they compare only between sites with like neighbours, and to about 0.03 electron. In our tests an imbalance of under 0.2 electron followed the gradient poorly. In a few test crystals an s electron was worth about −19 mm/s of shift, and a p electron +1.", "The remaining notes are on the crystal's structure and ground state.", "The magnetic order is undecided, since the lowest states are too close to rank with confidence. DFT often gives a metal weak moments that the real one lacks, so this one's may not be real."]}, "run_times": {"this_property": ["r²SCAN single point with electric field gradients, 2 runs (9 atoms, spin-polarised): 57 s (1,458 k-points) and 1.8 min (3,312 k-points) on 16 vCPUs (AMD EPYC).", "r²SCAN single point (9 atoms, 686 k-points, spin-polarised): 2.0 min on 4 vCPUs (AMD EPYC).", "Together these used 52 vCPU-minutes."]}}